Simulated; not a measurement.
{"formula": "MgCrV(PO4)2F2", "space_group": "P-1", "property": "a calculation that gave no result", "of": {"calculation": "a core-hole calculation", "settings": {"element": "O", "functional": "hse06"}}, "method": {"name": "a core-hole calculation in HSE06, for the crystal as relaxed in r²SCAN+U (U = 1 eV on Cr and 1 eV on V)", "program": "dft"}, "notes": ["The remaining notes are on the crystal's structure and ground state.", "In our tests on oxides, the gap in r²SCAN with a U missed measured ones by 0.5 eV on average, and was about as often too wide as too narrow.", "r²SCAN+U can choose the wrong magnetic order, or give one to a crystal that really has none."], "structure": {"cell": {"a": 5.087, "b": 5.384, "c": 7.277, "alpha": 110.87, "beta": 108.65, "gamma": 91.8}, "sites": [["Mg", "1a", 0, 0, 0], ["Cr", "1c", 0, 0.5, 0], ["V", "1f", 0.5, 0, 0.5], ["P", "2i", 0.3834, 0.6038, 0.7453], ["O", "2i", 0.1791, 0.6812, 0.8688], ["O", "2i", 0.3095, 0.3103, 0.0897], ["O", "2i", 0.3231, 0.3014, 0.6261], ["O", "2i", 0.3466, 0.769, 0.6112], ["F", "2i", 0.1443, 0.8538, 0.2311]], "relaxed_in": "r²SCAN+U (U = 1 eV on Cr and 1 eV on V)", "starting_structure": "a calculated one from the Materials Project"}, "ground_state": {"method": "r²SCAN+U", "program": "dft", "energy_above_hull_meV_per_atom": 39, "magnetic_order": "antiferromagnetic"}, "notes_on_the_results": {"notes": ["The supercell needed more memory than a run is given here."]}, "run_times": {"this_calculation": ["HSE06 single point (30 atoms, 32 k-points, spin-polarised): 11 min on 16 vCPUs (AMD EPYC).", "PBEsol+U DFPT permittivity and Born charges with their ground state (30 atoms, 64 k-points, further k-points of its own for the field's response, spin-polarised): 2.1 min on 16 vCPUs (AMD EPYC).", "pydefect, image-charge correction: 2 s on 4 vCPUs (AMD EPYC).", "HSE06 ΔSCF core-level binding energy from a ground state and a core-hole run, out of memory (120 atoms, 8 k-points, spin-polarised): 20 s on 32 vCPUs (Intel Xeon).", "Together these used 3.6 vCPU-hours."]}}